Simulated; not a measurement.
{"material": "RhIn on c-BN(001)", "family": "contacts to nitride semiconductors", "design": {"semiconductor": "c-BN", "face": "(001)", "contact": "RhIn"}, "name": "RhIn on c-BN(001)", "semiconductor": "c-BN", "semiconductor_face": "(001)", "contact": "RhIn", "contact_structure": "relaxed from COD 1539275", "contact_space_group": "Pm-3m", "spin": "none, so any magnetic order is left out", "terminating_element": null, "segregated_element": null, "method": "Periodic cells of alternating semiconductor and contact, each with two interfaces and its own orientation of the contact, which takes the strain. The learned potential PET-MAD chose each cell's endings and arrangement. Our DFT code then relaxed all but the semiconductor's middle in r²SCAN (PAW, 480 eV). A barrier joins r²SCAN's Fermi level to the bulk's HSE06 band edges through the electrostatic potential in that middle, with spin–orbit coupling in the valence edge. It and the interface energy are means of the cell's two interfaces. The interface energy is against the bulk semiconductor and the strained contact, whose strain energy is the learned potential's, at the chemical potentials given, which are in the middle of any range that is left free, and against the pure element for any added atoms. That with no reservoir has each cell at the potentials that favour it least, of those that the two crystals allow. A relaxation has settled once its forces are under 0.12 eV/Å and the next step promises under 0.03 eV, or once they are under 0.35 eV/Å and two steps have gained under 0.03 eV.", "check_against_measurements": {"summary": "This method failed its comparison with measurements on such contacts. Against published electron barriers of 13 contacts on GaN and AlN, it was 1.16 eV off (root mean square), though studies of n-type and p-type layers differ by more than that among themselves. Within one study, the difference between two contacts was 1.00 eV off, which is worse than the 0.42 eV of predicting none. AlGaN₂, BN, most compounds and interface energies are unchecked. That comparison came before the search was made to favour stoichiometric faces, and a rerun of most of its cases was still worse than predicting none. The calculated gaps of GaN and AlN are 3.15 and 5.61 eV, against a measured 3.43 (Liu et al., MRS Proceedings) and 6.02 (Physical Review B 82, 075208, 2010). So these values are this method's, and aren't known to be a real contact's.", "properties": {}}, "notes": ["with one cell, the barrier is that of the arrangement found, and another search could give a different one", "every interface is clean and at 0 K; the search lets the outer 3 to 4 Å of each crystal mix, which for a reactive metal can take up most or all of the contact, as that may be only 11 Å thick", "the search is short and can miss the lowest arrangement, and the barriers have no image lowering or band bending", "the k-mesh is shifted to leave out the zone's centre, so states at a band's very edge aren't sampled; a negative barrier means that the Fermi level lies in the band, and its size is rough", "VASP supplied the band edges' small steps from the k-mesh to the true extrema, and the spin–orbit shift", "in choosing the cells, any more or less N than a stoichiometric face has was priced at whichever end of the semiconductor's range of chemical potentials favours it least"], "electron_barrier_eV": 2.77, "hole_barrier_eV": 3.01, "hse06_band_gap_eV": 5.78, "interface_energy_J_per_m2": 4.9, "interface_energy_with_no_reservoir_J_per_m2": 5.06, "values_are": "means over the cells", "cells_without_a_result": 0, "barrier_standard_error_eV": 0.27, "barrier_standard_error_is": "from the 0.27 eV by which such a contact's cells usually scatter", "chemical_potentials_against_the_elements_eV": {"B": -1.32, "N": -1.32, "Rh": -0.52, "In": -0.52}, "cells": [{"contact_face": "(100)", "contact_strains_percent": [0.9, 0.9], "area_angstrom2": 52.2, "formula": "B80In25N80Rh23", "electron_barrier_eV": 2.77, "hole_barrier_eV": 3.01, "interface_energy_J_per_m2": 4.9, "rough_electron_barriers_at_the_semiconductors_upper_and_lower_faces_from_the_field_in_its_middle_eV": [2.53, 3.01], "k_mesh": [4, 4, 1], "largest_force_eV_per_angstrom": 0.244, "relaxation_settled": true, "thickest_mixed_layer_angstrom": 0.0, "contact_atoms": 48, "contact_atoms_over_3.6_angstrom_from_the_semiconductors": 35, "structure_from_the_learned_potential": {"lattice_angstrom": [[5.11, 5.11, 0.0], [-5.11, 5.11, 0.0], [-0.448, -2.609, 34.891]], "species": ["In", "In", "In", "In", "In", "Rh", "Rh", "Rh", "Rh", "Rh", "In", "In", "In", "In", "In", "Rh", "N", "N", "N", "N", "B", "B", "B", "B", "B", "B", "B", "B", "N", "N", "N", "N", "N", "N", "N", "N", "B", "B", "B", "B", "B", "B", "B", "B", "N", "N", "N", "N", "N", "N", "N", "N", "B", "B", "B", "B", "B", "B", "B", "B", "N", "N", "N", "N", "N", "N", "N", "N", "B", "B", "B", "B", "B", "B", "B", "B", "N", "N", "N", "N", "N", "N", "N", "N", "B", "B", "B", "B", "B", "B", "B", "B", "N", "N", "N", "N", "N", "N", "N", "N", "B", "B", "B", "B", "B", "B", "B", "B", "N", "N", "N", "N", "N", "N", "N", "N", "B", "B", "B", "B", "B", "B", "B", "B", "N", "N", "N", "N", "N", "N", "N", "N", "B", "B", "B", "B", "B", "B", "B", "B", "N", "N", "N", "N", "N", "N", "N", "N", "B", "B", "B", "B", "B", "B", "B", "B", "N", "N", "N", "N", "N", "N", "N", "N", "B", "B", "B", "B", "B", "B", "B", "B", "N", "N", "N", "N", "Rh", "Rh", "In", "In", "In", "In", "In", "Rh", "Rh", "Rh", "Rh", "Rh", "In", "In", "In", "In", "In", "Rh", "Rh", "Rh", "Rh", "Rh", "In", "In", "In", "In", "In", "Rh", "Rh", "Rh", "Rh", "Rh"], "cartesian_positions_angstrom": [[-1.925, 4.973, -13.268], [-0.897, 8.088, -13.265], [1.135, 3.978, -13.255], [2.185, 7.069, -13.211], [0.107, 0.889, -13.204], [-2.942, 7.035, -11.738], [0.122, 6.049, -11.732], [3.111, 5.004, -11.627], [-0.842, 2.946, -11.607], [-3.956, 3.983, -11.498], [-1.88, 5.141, -10.15], [-0.943, 8.118, -10.125], [1.186, 3.855, -9.944], [0.192, 0.873, -9.87], [1.864, 6.816, -9.875], [-1.292, 2.859, -8.748], [1.237, 2.468, -8.167], [1.217, 5.254, -8.136], [-1.276, 7.739, -8.085], [-1.448, 4.935, -8.062], [2.518, 2.531, -7.372], [-0.105, 5.117, -7.334], [0.132, 2.528, -7.201], [-2.684, 5.063, -7.159], [2.217, 5.144, -7.126], [-2.323, 2.565, -7.103], [-0.304, 7.693, -7.093], [-4.557, 5.089, -7.064], [2.57, 6.388, -6.346], [2.529, 3.878, -6.363], [0.027, 1.227, -6.344], [0.041, 8.956, -6.34], [-0.042, 6.412, -6.336], [0.001, 3.824, -6.314], [-2.559, 6.398, -6.301], [-2.564, 3.774, -6.246], [3.803, 3.866, -5.431], [-1.237, 1.251, -5.416], [1.256, 3.848, -5.406], [1.229, 6.407, -5.405], [-1.314, 6.388, -5.398], [-1.246, 3.819, -5.387], [-3.792, 6.393, -5.385], [1.299, 8.91, -5.357], [-1.261, 2.53, -4.515], [1.267, 5.128, -4.52], [-1.295, 7.686, -4.53], [3.835, 5.109, -4.527], [-1.278, 5.106, -4.513], [1.277, 2.563, -4.521], [1.269, 7.651, -4.499], [-3.825, 5.103, -4.496], [5.115, 5.107, -3.6], [0.007, 2.555, -3.601], [-2.546, 2.546, -3.6], [-2.55, 5.11, -3.597], [2.55, 2.564, -3.607], [2.554, 5.112, -3.609], [-0.008, 5.113, -3.602], [-0.016, 7.666, -3.605], [0.0, 1.278, -2.71], [0.0, 3.832, -2.71], [-2.555, 3.832, -2.71], [-2.555, 6.387, -2.71], [2.555, 3.832, -2.71], [2.555, 6.387, -2.71], [0.0, 6.387, -2.71], [0.0, 8.942, -2.71], [-3.832, 3.832, -1.807], [1.278, 1.278, -1.807], [3.832, 6.387, -1.807], [-1.278, 3.832, -1.807], [-1.278, 6.387, -1.807], [3.832, 3.832, -1.807], [1.278, 3.832, -1.807], [1.278, 6.387, -1.807], [-3.832, 5.11, -0.903], [1.278, 2.555, -0.903], [-1.278, 2.555, -0.903], [-1.278, 5.11, -0.903], [-1.278, 7.665, -0.903], [3.832, 5.11, -0.903], [1.278, 5.11, -0.903], [1.278, 7.665, -0.903], [-2.555, 2.555, 0.0], [-2.555, 5.11, 0.0], [5.11, 5.11, 0.0], [0.0, 2.555, 0.0], [0.0, 5.11, 0.0], [0.0, 7.665, 0.0], [2.555, 2.555, 0.0], [2.555, 5.11, 0.0], [-2.555, 3.832, 0.903], [-2.555, 6.387, 0.903], [0.0, 1.278, 0.903], [0.0, 3.832, 0.903], [0.0, 6.387, 0.903], [0.0, 8.942, 0.903], [2.555, 3.832, 0.903], [2.555, 6.387, 0.903], [3.832, 6.387, 1.807], [-1.278, 3.832, 1.807], [-3.832, 3.832, 1.807], [1.278, 1.278, 1.807], [1.278, 3.832, 1.807], [1.278, 6.387, 1.807], [-1.278, 6.387, 1.807], [3.832, 3.832, 1.807], [-1.278, 2.555, 2.71], [-1.278, 5.11, 2.71], [-3.832, 5.11, 2.71], [1.278, 2.555, 2.71], [1.278, 5.11, 2.71], [1.278, 7.665, 2.71], [-1.278, 7.665, 2.71], [3.832, 5.11, 2.71], [5.111, 5.11, 3.6], [0.001, 2.563, 3.603], [2.557, 7.663, 3.605], [-2.556, 5.106, 3.604], [2.554, 2.56, 3.606], [2.556, 5.114, 3.602], [0.002, 5.109, 3.605], [0.001, 7.66, 3.602], [2.561, 6.386, 4.516], [0.001, 8.938, 4.506], [0.001, 6.385, 4.512], [-0.001, 1.281, 4.503], [2.561, 3.84, 4.514], [-2.557, 3.828, 4.513], [0.002, 3.837, 4.517], [-2.561, 6.387, 4.508], [-1.279, 6.386, 5.396], [1.269, 1.283, 5.394], [3.843, 6.382, 5.405], [1.274, 8.93, 5.4], [-1.268, 8.942, 5.404], [-1.277, 3.838, 5.402], [1.28, 3.837, 5.406], [1.28, 6.382, 5.406], [-3.841, 5.102, 6.3], [-1.262, 7.659, 6.31], [3.849, 5.107, 6.317], [1.262, 2.562, 6.314], [-1.275, 2.56, 6.313], [-1.279, 5.11, 6.312], [1.285, 7.654, 6.323], [1.278, 5.113, 6.319], [2.566, 2.581, 7.164], [-2.58, 5.11, 7.162], [0.018, 10.203, 7.198], [2.574, 7.637, 7.206], [-0.021, 2.589, 7.209], [0.003, 7.625, 7.214], [2.559, 5.106, 7.197], [0.012, 5.122, 7.212], [-2.569, 6.362, 8.064], [2.572, 3.836, 8.073], [2.583, 6.397, 8.128], [0.017, 8.945, 8.144], [0.006, 6.371, 8.143], [-2.581, 3.824, 8.14], [0.011, 1.274, 8.15], [-0.023, 3.84, 8.172], [1.311, 1.548, 8.851], [-1.314, 4.133, 8.923], [1.259, 8.637, 8.943], [3.836, 6.185, 8.943], [-1.298, 6.261, 8.976], [3.817, 3.878, 8.994], [1.324, 3.861, 9.101], [1.285, 6.359, 9.19], [1.44, 2.519, 9.867], [-1.402, 5.11, 9.924], [1.474, 5.08, 9.946], [1.231, 7.682, 9.98], [-1.664, 7.61, 10.496], [3.661, 5.241, 10.683], [2.701, 7.476, 11.876], [0.66, 1.437, 11.854], [-1.316, 5.377, 12.088], [1.56, 4.459, 12.089], [-0.06, 8.62, 12.183], [-2.408, 7.465, 13.527], [-0.347, 3.37, 13.613], [3.692, 5.46, 13.683], [-3.279, 4.42, 13.687], [0.684, 6.511, 13.714], [0.699, 1.356, 15.202], [1.707, 4.409, 15.249], [-2.371, 2.381, 15.257], [-0.342, 8.534, 15.266], [-1.329, 5.472, 15.274], [3.76, 5.454, 16.86], [-2.376, 7.503, 16.853], [-3.384, 4.446, 16.849], [0.696, 6.479, 16.875], [-0.32, 3.396, 16.846], [0.698, 1.367, 18.438], [-0.324, 8.52, 18.45], [-1.348, 5.455, 18.449], [-2.37, 2.394, 18.442], [1.714, 4.434, 18.45], [3.76, 5.445, 20.024], [-2.365, 7.514, 20.036], [-3.403, 4.436, 20.02], [0.698, 6.477, 20.054], [-0.318, 3.41, 20.022]]}, "structure_relaxed_in_r2scan": {"lattice_angstrom": [[5.11, 5.11, 0.0], [-5.11, 5.11, 0.0], [-0.411, -2.523, 34.889]], "species": ["In", "In", "In", "In", "In", "Rh", "Rh", "Rh", "Rh", "Rh", "In", "In", "In", "In", "In", "Rh", "N", "N", "N", "N", "B", "B", "B", "B", "B", "B", "B", "B", "N", "N", "N", "N", "N", "N", "N", "N", "B", "B", "B", "B", "B", "B", "B", "B", "N", "N", "N", "N", "N", "N", "N", "N", "B", "B", "B", "B", "B", "B", "B", "B", "N", "N", "N", "N", "N", "N", "N", "N", "B", "B", "B", "B", "B", "B", "B", "B", "N", "N", "N", "N", "N", "N", "N", "N", "B", "B", "B", "B", "B", "B", "B", "B", "N", "N", "N", "N", "N", "N", "N", "N", "B", "B", "B", "B", "B", "B", "B", "B", "N", "N", "N", "N", "N", "N", "N", "N", "B", "B", "B", "B", "B", "B", "B", "B", "N", "N", "N", "N", "N", "N", "N", "N", "B", "B", "B", "B", "B", "B", "B", "B", "N", "N", "N", "N", "N", "N", "N", "N", "B", "B", "B", "B", "B", "B", "B", "B", "N", "N", "N", "N", "N", "N", "N", "N", "B", "B", "B", "B", "B", "B", "B", "B", "N", "N", "N", "N", "Rh", "Rh", "In", "In", "In", "In", "In", "Rh", "Rh", "Rh", "Rh", "Rh", "In", "In", "In", "In", "In", "Rh", "Rh", "Rh", "Rh", "Rh", "In", "In", "In", "In", "In", "Rh", "Rh", "Rh", "Rh", "Rh"], "cartesian_positions_angstrom": [[-1.975, 4.944, -13.253], [-0.961, 8.054, -13.258], [1.079, 3.941, -13.248], [2.14, 7.052, -13.193], [0.041, 0.848, -13.161], [-3.023, 6.987, -11.713], [0.086, 6.034, -11.753], [3.042, 4.942, -11.648], [-0.886, 2.932, -11.633], [-4.024, 3.981, -11.537], [-1.921, 5.103, -10.165], [-0.993, 8.063, -10.142], [1.166, 3.803, -9.918], [0.179, 0.698, -9.582], [1.842, 6.764, -9.873], [-1.306, 2.858, -8.783], [1.244, 2.462, -8.146], [1.235, 5.262, -8.152], [-1.262, 7.731, -8.098], [-1.447, 4.927, -8.087], [2.532, 2.527, -7.371], [-0.094, 5.121, -7.338], [0.117, 2.54, -7.207], [-2.663, 5.07, -7.166], [2.241, 5.147, -7.143], [-2.325, 2.567, -7.119], [-0.296, 7.686, -7.096], [-4.659, 5.11, -7.17], [2.565, 6.396, -6.346], [2.525, 3.886, -6.36], [0.036, 1.253, -6.322], [0.045, 8.953, -6.359], [-0.039, 6.41, -6.33], [0.005, 3.839, -6.314], [-2.563, 6.389, -6.302], [-2.575, 3.785, -6.265], [3.8, 3.872, -5.451], [-1.241, 1.254, -5.427], [1.258, 3.846, -5.421], [1.239, 6.408, -5.416], [-1.314, 6.392, -5.417], [-1.255, 3.829, -5.41], [-3.809, 6.402, -5.404], [1.286, 8.91, -5.39], [-1.269, 2.544, -4.51], [1.27, 5.128, -4.517], [-1.286, 7.688, -4.527], [3.836, 5.111, -4.52], [-1.281, 5.11, -4.51], [1.282, 2.567, -4.507], [1.265, 7.658, -4.504], [-3.832, 5.101, -4.506], [5.118, 5.108, -3.61], [0.004, 2.553, -3.61], [-2.556, 2.547, -3.609], [-2.559, 5.108, -3.61], [2.555, 2.563, -3.615], [2.55, 5.114, -3.615], [-0.006, 5.113, -3.612], [-0.01, 7.666, -3.611], [0.0, 1.278, -2.71], [0.0, 3.832, -2.71], [-2.555, 3.832, -2.71], [-2.555, 6.387, -2.71], [2.555, 3.832, -2.71], [2.555, 6.387, -2.71], [0.0, 6.387, -2.71], [0.0, 8.942, -2.71], [-3.832, 3.832, -1.807], [1.278, 1.278, -1.807], [3.832, 6.387, -1.807], [-1.278, 3.832, -1.807], [-1.278, 6.387, -1.807], [3.832, 3.832, -1.807], [1.278, 3.832, -1.807], [1.278, 6.387, -1.807], [-3.832, 5.11, -0.903], [1.278, 2.555, -0.903], [-1.278, 2.555, -0.903], [-1.278, 5.11, -0.903], [-1.278, 7.665, -0.903], [3.832, 5.11, -0.903], [1.278, 5.11, -0.903], [1.278, 7.665, -0.903], [-2.555, 2.555, 0.0], [-2.555, 5.11, 0.0], [5.11, 5.11, 0.0], [0.0, 2.555, 0.0], [0.0, 5.11, 0.0], [0.0, 7.665, 0.0], [2.555, 2.555, 0.0], [2.555, 5.11, 0.0], [-2.555, 3.832, 0.903], [-2.555, 6.387, 0.903], [0.0, 1.278, 0.903], [0.0, 3.832, 0.903], [0.0, 6.387, 0.903], [0.0, 8.942, 0.903], [2.555, 3.832, 0.903], [2.555, 6.387, 0.903], [3.832, 6.387, 1.807], [-1.278, 3.832, 1.807], [-3.832, 3.832, 1.807], [1.278, 1.278, 1.807], [1.278, 3.832, 1.807], [1.278, 6.387, 1.807], [-1.278, 6.387, 1.807], [3.832, 3.832, 1.807], [-1.278, 2.555, 2.71], [-1.278, 5.11, 2.71], [-3.832, 5.11, 2.71], [1.278, 2.555, 2.71], [1.278, 5.11, 2.71], [1.278, 7.665, 2.71], [-1.278, 7.665, 2.71], [3.832, 5.11, 2.71], [5.111, 5.105, 3.609], [-0.0, 2.55, 3.609], [2.556, 7.667, 3.613], [-2.556, 5.108, 3.612], [2.555, 2.554, 3.614], [2.556, 5.111, 3.613], [-0.0, 5.11, 3.609], [-0.0, 7.663, 3.61], [2.554, 6.388, 4.516], [0.003, 8.937, 4.514], [-0.003, 6.385, 4.511], [0.002, 1.273, 4.511], [2.553, 3.834, 4.516], [-2.552, 3.832, 4.521], [-0.001, 3.832, 4.506], [-2.555, 6.386, 4.519], [-1.275, 6.383, 5.418], [1.272, 1.286, 5.411], [3.838, 6.389, 5.414], [1.276, 8.93, 5.415], [-1.271, 8.941, 5.413], [-1.27, 3.837, 5.417], [1.271, 3.844, 5.415], [1.272, 6.386, 5.419], [-3.839, 5.103, 6.305], [-1.271, 7.661, 6.318], [3.849, 5.112, 6.312], [1.267, 2.573, 6.316], [-1.272, 2.56, 6.322], [-1.282, 5.107, 6.326], [1.275, 7.653, 6.33], [1.269, 5.117, 6.324], [2.563, 2.59, 7.195], [-2.582, 5.113, 7.189], [0.018, 10.205, 7.209], [2.569, 7.635, 7.217], [-0.015, 2.596, 7.226], [-0.007, 7.629, 7.244], [2.553, 5.114, 7.212], [0.007, 5.132, 7.247], [-2.573, 6.37, 8.07], [2.564, 3.853, 8.084], [2.585, 6.397, 8.13], [0.006, 8.951, 8.15], [-0.011, 6.375, 8.166], [-2.576, 3.812, 8.137], [0.014, 1.283, 8.134], [-0.018, 3.843, 8.177], [1.314, 1.548, 8.855], [-1.311, 4.105, 8.939], [1.257, 8.658, 8.946], [3.847, 6.19, 8.95], [-1.325, 6.292, 9.036], [3.807, 3.886, 9.024], [1.332, 3.873, 9.134], [1.278, 6.371, 9.204], [1.434, 2.508, 9.882], [-1.464, 5.066, 9.938], [1.433, 5.102, 9.976], [1.223, 7.716, 9.99], [-1.674, 7.647, 10.549], [3.637, 5.325, 10.698], [2.655, 7.533, 11.901], [0.609, 1.512, 11.825], [-1.361, 5.398, 12.078], [1.535, 4.518, 12.099], [-0.061, 8.728, 12.196], [-2.419, 7.522, 13.52], [-0.362, 3.399, 13.638], [3.644, 5.515, 13.713], [-3.283, 4.464, 13.745], [0.657, 6.569, 13.734], [0.693, 1.405, 15.197], [1.676, 4.457, 15.253], [-2.39, 2.432, 15.289], [-0.367, 8.593, 15.265], [-1.336, 5.527, 15.284], [3.745, 5.501, 16.869], [-2.394, 7.561, 16.847], [-3.4, 4.51, 16.87], [0.672, 6.538, 16.886], [-0.333, 3.437, 16.856], [0.681, 1.418, 18.449], [-0.34, 8.572, 18.46], [-1.367, 5.502, 18.458], [-2.384, 2.447, 18.459], [1.696, 4.49, 18.455], [3.739, 5.492, 20.033], [-2.378, 7.566, 20.033], [-3.423, 4.48, 20.041], [0.677, 6.534, 20.056], [-0.329, 3.467, 20.031]]}}], "notes_on_the_results": {"notes": ["the search could add or remove atoms at the chemical potentials given, as if from a reservoir, and the interface energy includes what that gained; had the two crystals been their only source, with pure elements left over, the same cells would give 5.06 J/m², or less if those elements reacted in turn"]}, "run_times": ["structure search with the learned potential PET-MAD (208 atoms): 893 s on 16 vCPUs (Intel Xeon).", "r²SCAN relaxation in our DFT code (208 atoms): 345 s on 16 vCPUs (AMD EPYC).", "r²SCAN single point in our DFT code (208 atoms): 646 s on 16 vCPUs (AMD EPYC)."]}